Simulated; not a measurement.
{"series": "recombinative desorption, as the site's atoms change (reaction: Br* + H* → HBr(g); crystal: Si; face: (001)-2×1; cover of the other sites: H; site: the two atoms of one dimer)", "what_changes": "the site's atoms", "about": "These values are gathered from the members' own records, and the series may have further members that aren't given here. A pair of members is compared in the methods that have both. The methods disagree on it if two put it in opposite orders, each by more than any stated margin, and it's otherwise too close to tell if one is within that margin. Signs are counted likewise. A percentage is null where the mean size is within the margin. Agreement between methods doesn't show that they're right.", "quantities": [{"quantity": "the barrier from the lowest earlier minimum on the surface to the saddle, in eV", "methods_and_checks": ["Plane-wave PAW DFT on slabs in the DFT code, with no zero-point terms. A learned potential proposed the structures, r²SCAN+rVV10 converged them, and any other method is a single point on those. This sort of step missed our check against measurements. Against 6 measured barriers to the desorption of H₂ from Si, Ge and diamond, and of HCl and HBr from Ge, with zero-point terms added and the lowest of our mechanisms for each, r²SCAN+rVV10 was off by 0.33 eV on average (15% of their mean size), and too high in 4. On the same structures the error was 0.34 eV (15%) in HSE06-D3(BJ), 0.43 eV (19%) in rev-vdW-DF2, 0.49 eV (21%) in RPBE. Of 8 differences over 0.3 eV between those cases, r²SCAN+rVV10 had the right sign in 8, and was off by 0.63 eV (39%) on average. Most of the references rest on desorption peaks with an assumed prefactor, and are uncertain by about 15%. The largest misses, on diamond, are each for one mechanism. RPBE has no dispersion term, so can put a state that dispersion binds, as it does a large adsorbed molecule, far too high. The methods' agreement is therefore also counted without it. A value “on a cluster” is a hybrid's on the slab, corrected to the named method on a cluster that is cut from it, and so isn't independent of that hybrid's."], "members": [{"member": "at the two atoms of one dimer (Ge–Br and Ge–H)", "note": "Its own record lists a doubt. Its saddle is very loose, or another motion's.", "r²SCAN+rVV10": 2.05, "CCSD(T) on a cluster": 2.07, "HSE06-D3(BJ)": 2.01, "rev-vdW-DF2": 1.74, "RPBE": 1.72, "ωB97M-V": 2.07}, {"member": "at the two atoms of one dimer (Si–Br and Ge–H)", "note": "The path rises with no saddle."}, {"member": "at the two atoms of one dimer (Si–Br and Si–H)", "note": "Its own record lists a doubt.", "r²SCAN+rVV10": 3.01, "HSE06-D3(BJ)": 2.96, "rev-vdW-DF2": 2.79, "RPBE": 2.68}], "agreement": {"margin": 0.03, "all methods but CCSD(T) on a cluster and RPBE": {"on_each_member's_sign": {"agree": 2, "disagree": 0}, "on_each_pair's_order": {"agree": 1, "disagree": 0}}, "all methods": {"on_each_member's_sign": {"agree": 2, "disagree": 0}, "on_each_pair's_order": {"agree": 1, "disagree": 0}}, "HSE06-D3(BJ) against r²SCAN+rVV10": {"on_each_member's_sign": {"agree": 2, "disagree": 0}, "on_each_pair's_order": {"agree": 1, "disagree": 0}, "mean_difference": -0.045, "mean_absolute_difference_as_percent_of_the_mean_size": 1.8, "mean_absolute_difference_in_changes_between_members_as_percent_of_their_mean_size": 1.0}, "rev-vdW-DF2 against r²SCAN+rVV10": {"on_each_member's_sign": {"agree": 2, "disagree": 0}, "on_each_pair's_order": {"agree": 1, "disagree": 0}, "mean_difference": -0.265, "mean_absolute_difference_as_percent_of_the_mean_size": 10.5, "mean_absolute_difference_in_changes_between_members_as_percent_of_their_mean_size": 9.4}, "RPBE against r²SCAN+rVV10": {"on_each_member's_sign": {"agree": 2, "disagree": 0}, "on_each_pair's_order": {"agree": 1, "disagree": 0}, "mean_difference": -0.33, "mean_absolute_difference_as_percent_of_the_mean_size": 13.0, "mean_absolute_difference_in_changes_between_members_as_percent_of_their_mean_size": 0.0}}}, {"quantity": "the largest rise on the whole way from the reactants to the products, any desorption included, in eV", "methods_and_checks": ["Plane-wave PAW DFT on slabs in the DFT code, with no zero-point terms. A learned potential proposed the structures, r²SCAN+rVV10 converged them, and any other method is a single point on those. This sort of step missed our check against measurements. Against 6 measured barriers to the desorption of H₂ from Si, Ge and diamond, and of HCl and HBr from Ge, with zero-point terms added and the lowest of our mechanisms for each, r²SCAN+rVV10 was off by 0.33 eV on average (15% of their mean size), and too high in 4. On the same structures the error was 0.34 eV (15%) in HSE06-D3(BJ), 0.43 eV (19%) in rev-vdW-DF2, 0.49 eV (21%) in RPBE. Of 8 differences over 0.3 eV between those cases, r²SCAN+rVV10 had the right sign in 8, and was off by 0.63 eV (39%) on average. Most of the references rest on desorption peaks with an assumed prefactor, and are uncertain by about 15%. The largest misses, on diamond, are each for one mechanism. RPBE has no dispersion term, so can put a state that dispersion binds, as it does a large adsorbed molecule, far too high. The methods' agreement is therefore also counted without it. A value “on a cluster” is a hybrid's on the slab, corrected to the named method on a cluster that is cut from it, and so isn't independent of that hybrid's."], "members": [{"member": "at the two atoms of one dimer (Ge–Br and Ge–H)", "note": "Its own record lists a doubt.", "r²SCAN+rVV10": 2.4, "CCSD(T) on a cluster": 2.4, "HSE06-D3(BJ)": 2.42, "rev-vdW-DF2": 2.07, "RPBE": 1.72, "ωB97M-V": 2.48}, {"member": "at the two atoms of one dimer (Si–Br and Ge–H)", "note": "No saddle was found.", "r²SCAN+rVV10": 2.77, "CCSD(T) on a cluster": 2.8, "HSE06-D3(BJ)": 2.78, "rev-vdW-DF2": 2.45, "RPBE": 2.09, "ωB97M-V": 2.88}, {"member": "at the two atoms of one dimer (Si–Br and Si–H)", "note": "Its own record lists a doubt.", "r²SCAN+rVV10": 3.15, "CCSD(T) on a cluster": 3.1, "HSE06-D3(BJ)": 3.15, "rev-vdW-DF2": 2.89, "RPBE": 2.68, "ωB97M-V on a cluster": 3.21}], "agreement": {"margin": 0.03, "all methods but CCSD(T) on a cluster and RPBE and ωB97M-V on a cluster": {"on_each_member's_sign": {"agree": 3, "disagree": 0}, "on_each_pair's_order": {"agree": 3, "disagree": 0}}, "all methods": {"on_each_member's_sign": {"agree": 3, "disagree": 0}, "on_each_pair's_order": {"agree": 3, "disagree": 0}}, "HSE06-D3(BJ) against r²SCAN+rVV10": {"on_each_member's_sign": {"agree": 3, "disagree": 0}, "on_each_pair's_order": {"agree": 3, "disagree": 0}, "mean_difference": 0.01, "mean_absolute_difference_as_percent_of_the_mean_size": 0.4, "mean_absolute_difference_in_changes_between_members_as_percent_of_their_mean_size": 2.7}, "rev-vdW-DF2 against r²SCAN+rVV10": {"on_each_member's_sign": {"agree": 3, "disagree": 0}, "on_each_pair's_order": {"agree": 3, "disagree": 0}, "mean_difference": -0.303, "mean_absolute_difference_as_percent_of_the_mean_size": 10.9, "mean_absolute_difference_in_changes_between_members_as_percent_of_their_mean_size": 9.3}, "ωB97M-V against r²SCAN+rVV10": {"on_each_member's_sign": {"agree": 2, "disagree": 0}, "on_each_pair's_order": {"agree": 1, "disagree": 0}, "mean_difference": 0.095, "mean_absolute_difference_as_percent_of_the_mean_size": 3.7, "mean_absolute_difference_in_changes_between_members_as_percent_of_their_mean_size": 8.1}, "CCSD(T) on a cluster against r²SCAN+rVV10": {"on_each_member's_sign": {"agree": 3, "disagree": 0}, "on_each_pair's_order": {"agree": 3, "disagree": 0}, "mean_difference": -0.00667, "mean_absolute_difference_as_percent_of_the_mean_size": 1.0, "mean_absolute_difference_in_changes_between_members_as_percent_of_their_mean_size": 10.7}, "RPBE against r²SCAN+rVV10": {"on_each_member's_sign": {"agree": 3, "disagree": 0}, "on_each_pair's_order": {"agree": 3, "disagree": 0}, "mean_difference": -0.61, "mean_absolute_difference_as_percent_of_the_mean_size": 22.0, "mean_absolute_difference_in_changes_between_members_as_percent_of_their_mean_size": 28.0}}}, {"quantity": "the reaction energy, in eV", "methods_and_checks": ["Plane-wave PAW DFT on slabs in the DFT code, with no zero-point terms. A learned potential proposed the structures, r²SCAN+rVV10 converged them, and any other method is a single point on those. This sort of step missed our check against measurements. Against 6 measured barriers to the desorption of H₂ from Si, Ge and diamond, and of HCl and HBr from Ge, with zero-point terms added and the lowest of our mechanisms for each, r²SCAN+rVV10 was off by 0.33 eV on average (15% of their mean size), and too high in 4. On the same structures the error was 0.34 eV (15%) in HSE06-D3(BJ), 0.43 eV (19%) in rev-vdW-DF2, 0.49 eV (21%) in RPBE. Of 8 differences over 0.3 eV between those cases, r²SCAN+rVV10 had the right sign in 8, and was off by 0.63 eV (39%) on average. Most of the references rest on desorption peaks with an assumed prefactor, and are uncertain by about 15%. The largest misses, on diamond, are each for one mechanism. RPBE has no dispersion term, so can put a state that dispersion binds, as it does a large adsorbed molecule, far too high. The methods' agreement is therefore also counted without it. A value “on a cluster” is a hybrid's on the slab, corrected to the named method on a cluster that is cut from it, and so isn't independent of that hybrid's."], "members": [{"member": "at the two atoms of one dimer (Ge–Br and Ge–H)", "note": "Its own record lists a doubt.", "r²SCAN+rVV10": 2.4, "CCSD(T) on a cluster": 2.4, "HSE06-D3(BJ)": 2.42, "rev-vdW-DF2": 2.07, "RPBE": 1.72, "ωB97M-V": 2.48}, {"member": "at the two atoms of one dimer (Si–Br and Ge–H)", "r²SCAN+rVV10": 2.77, "CCSD(T) on a cluster": 2.8, "HSE06-D3(BJ)": 2.78, "rev-vdW-DF2": 2.45, "RPBE": 2.09, "ωB97M-V": 2.88}, {"member": "at the two atoms of one dimer (Si–Br and Si–H)", "note": "Its own record lists a doubt.", "r²SCAN+rVV10": 3.15, "CCSD(T) on a cluster": 3.1, "HSE06-D3(BJ)": 3.15, "rev-vdW-DF2": 2.89, "RPBE": 2.55, "ωB97M-V on a cluster": 3.21}], "agreement": {"margin": 0.03, "all methods but CCSD(T) on a cluster and RPBE and ωB97M-V on a cluster": {"on_each_member's_sign": {"agree": 3, "disagree": 0}, "on_each_pair's_order": {"agree": 3, "disagree": 0}}, "all methods": {"on_each_member's_sign": {"agree": 3, "disagree": 0}, "on_each_pair's_order": {"agree": 3, "disagree": 0}}, "HSE06-D3(BJ) against r²SCAN+rVV10": {"on_each_member's_sign": {"agree": 3, "disagree": 0}, "on_each_pair's_order": {"agree": 3, "disagree": 0}, "mean_difference": 0.01, "mean_absolute_difference_as_percent_of_the_mean_size": 0.4, "mean_absolute_difference_in_changes_between_members_as_percent_of_their_mean_size": 2.7}, "rev-vdW-DF2 against r²SCAN+rVV10": {"on_each_member's_sign": {"agree": 3, "disagree": 0}, "on_each_pair's_order": {"agree": 3, "disagree": 0}, "mean_difference": -0.303, "mean_absolute_difference_as_percent_of_the_mean_size": 10.9, "mean_absolute_difference_in_changes_between_members_as_percent_of_their_mean_size": 9.3}, "ωB97M-V against r²SCAN+rVV10": {"on_each_member's_sign": {"agree": 2, "disagree": 0}, "on_each_pair's_order": {"agree": 1, "disagree": 0}, "mean_difference": 0.095, "mean_absolute_difference_as_percent_of_the_mean_size": 3.7, "mean_absolute_difference_in_changes_between_members_as_percent_of_their_mean_size": 8.1}, "CCSD(T) on a cluster against r²SCAN+rVV10": {"on_each_member's_sign": {"agree": 3, "disagree": 0}, "on_each_pair's_order": {"agree": 3, "disagree": 0}, "mean_difference": -0.00667, "mean_absolute_difference_as_percent_of_the_mean_size": 1.0, "mean_absolute_difference_in_changes_between_members_as_percent_of_their_mean_size": 10.7}, "RPBE against r²SCAN+rVV10": {"on_each_member's_sign": {"agree": 3, "disagree": 0}, "on_each_pair's_order": {"agree": 3, "disagree": 0}, "mean_difference": -0.653, "mean_absolute_difference_as_percent_of_the_mean_size": 23.6, "mean_absolute_difference_in_changes_between_members_as_percent_of_their_mean_size": 10.7}}}]}